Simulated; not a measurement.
{"formula": "CrNi14Sb", "space_group": "P4/mmm", "property": "magnetic ground state among collinear orders", "method": {"name": "r²SCAN", "program": "dft", "known_error": "On metals of V to Ni other than oxides and halides in our tests, it told rightly whether a magnet has a net moment or is an antiferromagnet in 82 of 96, made strong magnets' net moments 14% too large on average, and gave moments to 13 of 22 that have no magnetic order. Its competing phases and elements may have used any of our builds. Put on one zero, their energies agreed within 0.13 meV per atom in nine of ten, but about one magnetic run in fifty ended in another state."}, "notes": ["The moments are spins alone, and a site's is that within a sphere whose radius is about 0.4 of its atom's shortest bond.", "A label such as Ni1 counts that element's sites, in the structure's order.", "The values with spin–orbit coupling rest on a further run, with no atom moved and the spins started along c. All the others leave it out.", "Moments that are too large can reverse the polarisation's sign, as they do in iron.", "r²SCAN puts the magnetic metals Cr, Fe and Co too low in energy beside many of their compounds, so one that has been made can seem unstable, most of all where that element is among its competing phases.", "In our tests r²SCAN made most magnetic metals' net moments too large, a few by over half. A weak moment can be several times too large, and even a large one may not be real."], "caution": "Some of these results are doubtful; see the notes after them.", "values": {"magnetic_order": "ferrimagnetic", "kind_of_order_is_decided_in_this_method": false, "net_moment_μB_per_formula_unit": 4.59, "magnetisation_T": 0.3, "site_moments_μB": {"Cr": -2.84, "Ni1": 0.92, "Ni2": 0.9, "Ni3": 0.79, "Ni4": 0.21, "Ni5": 0.57}, "spin_polarisation_at_fermi_level_percent": -80, "with_spin_orbit": {"sizes_of_spin_moments_μB": {"Cr": 2.83, "Ni": {"from": 0.2, "to": 0.89}}, "net_spin_moment_μB_per_formula_unit": 4.43}, "without_it_on_the_same_k_points": {"sizes_of_spin_moments_μB": {"Cr": 2.83, "Ni": {"from": 0.2, "to": 0.9}}, "net_spin_moment_μB_per_formula_unit": 4.46}, "list_of_orders": [{"order": "parallel spins on Cr with Ni1, Ni2, Ni3 and Ni5 opposed", "energy_meV_per_magnetic_atom": -3.7}, {"order": "parallel spins", "energy_meV_per_magnetic_atom": 0}, {"order": "spins opposed in none of the Cr–Cr pairs at 5.03 Å and half of the other Cr–Cr pairs at 7.10 Å", "energy_meV_per_magnetic_atom": 18.5}, {"order": "spins opposed in all of the Cr–Cr pairs at 5.03 Å and none of the other Cr–Cr pairs at 7.10 Å", "energy_meV_per_magnetic_atom": 51}]}, "structure": {"cell": {"a": 5.032, "c": 7.09}, "sites": [["Cr", "1a", 0, 0, 0], ["Ni", "1b", 0, 0, 0.5], ["Ni", "1d", 0.5, 0.5, 0.5], ["Ni", "2e", 0, 0.5, 0.5], ["Ni", "2f", 0, 0.5, 0], ["Ni", "8r", 0.2463, 0.2463, 0.2614], ["Sb", "1c", 0.5, 0.5, 0]], "relaxed_in": "r²SCAN", "starting_structure": "a calculated one from the Alexandria database"}, "ground_state": {"method": "r²SCAN", "program": "dft", "energy_above_hull_meV_per_atom": 46}, "notes_on_the_results": {"notes": ["By their coarse meshes of k-points, the list's energies can be several meV off.", "The polarisation is averaged over about 0.1 eV, and is negative since it favours the minority spin.", "The magnetic order is undecided, since the lowest states are too close to rank with confidence. One of them has a net moment of 11.0 μB per formula unit, and the values are for another. Spins are parallel out to 2.52 Å, and opposed in all of the Cr–Ni5 pairs at 2.55 Å and in none of the Ni5–Ni5 pairs at 2.55 Å. That leaves out the Ni atoms with smaller moments.", "This is the lowest state found from nine collinear starts. The list's distances and energies, per magnetic atom, are from rougher runs with fewer k-points, on the structure relaxed from parallel spins. With the two compared states relaxed and with the full k-points, the best other state of short period whose large spins aren't parallel (spins opposed in half of the Cr–Cr pairs at 5.03 Å and none of other Cr–Cr at 7.10 Å) lies 32 meV per magnetic atom higher. An order that turns over less often, as with two layers up and two down, or unevenly, as with one spin in four, lies closer to parallel spins, at +18.5 meV per magnetic atom in the rougher runs, but isn't counted as the best other state. The list leaves out further states, from +30 up. The atoms that count as magnetic here are all of the Cr and 6/7 of the Ni."]}}